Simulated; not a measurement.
{"formula": "AlCrS3", "space_group": "Cmc2_1", "property": "magnetic ground state among collinear orders", "method": {"name": "r²SCAN+rVV10", "program": "dft", "known_error": "On insulators without a U in our tests, it told rightly whether a magnet has a net moment or is an antiferromagnet in 124 of 135, missed measured ordered moments by 0.4 μB on average, and gave an order to 9 of 22 that really have none. Its competing phases and elements may have used one too. Put on one zero, their energies agreed within 0.13 meV per atom in nine of ten, but about one magnetic run in fifty ended in another state."}, "notes": ["The moments are spins alone, and a site's is that within a sphere whose radius is about 0.4 of its atom's shortest bond.", "A label such as S1 counts that element's sites, in the structure's order.", "Without a U, the gap in r²SCAN+rVV10 of a compound with moments on an open d shell can be several times too narrow."], "caution": "Some of these results are doubtful; see the notes after them.", "structure": {"cell": {"a": 3.596, "b": 18.402, "c": 5.832}, "sites": [["Al", "4a", 0, 0.1182, 0], ["Cr", "4a", 0, 0.3282, 0.0683], ["S", "4a", 0, 0.1111, 0.3778], ["S", "4a", 0, 0.2253, 0.8021], ["S", "4a", 0, 0.4324, 0.3334]], "relaxed_in": "r²SCAN+rVV10", "starting_structure": "a calculated one from the Alexandria database"}, "values": {"magnetic_order": "ferromagnetic", "kind_of_order_is_decided_in_this_method": true, "net_moment_μB_per_formula_unit": 3.0, "magnetisation_T": 0.36, "site_moments_μB": {"Cr": 2.76, "S1": -0.04, "S2": -0.05, "S3": -0.03}, "list_of_orders": [{"order": "parallel spins", "energy_meV_per_magnetic_atom": 0}, {"order": "spins opposed in none of the Cr–Cr pairs at 3.60 Å, none at 4.48 Å and all at 6.96 Å", "energy_meV_per_magnetic_atom": 0.6}, {"order": "spins opposed in none of the Cr–Cr pairs at 3.60 Å, half at 4.48 Å and half at 6.96 Å", "energy_meV_per_magnetic_atom": 1.5}, {"order": "spins opposed in none of the Cr–Cr pairs at 3.60 Å, all at 4.48 Å and none at 6.96 Å", "energy_meV_per_magnetic_atom": 11.7}, {"order": "spins opposed in all of the Cr–Cr pairs at 3.60 Å, half at 4.48 Å and half at 6.96 Å", "energy_meV_per_magnetic_atom": 27}]}, "ground_state": {"method": "r²SCAN+rVV10", "program": "dft", "energy_above_hull_meV_per_atom": 13}, "notes_on_the_results": {"notes": ["By their coarse meshes of k-points, the list's energies can be several meV off.", "The crystal lies 13 meV per atom above another structure of this formula, one built by analogy with a form of GaCrSe₃, in space group Pnma.", "This is the lowest state found from ten collinear starts. The list's distances and energies, per Cr, are from rougher runs with fewer k-points, on the structure relaxed from parallel spins. With the full k-points, and relaxed only where that promised a gain, the best other state lies 0.7 meV per Cr higher. The list leaves out further states, from +12.2 up."]}}